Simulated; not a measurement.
{"what": "the Zn 2p XPS line, atom by atom", "series": ["the Zn 2p line in this stack, by the atom's bonds and depth, with typical atoms of the commonest and the most unlike bondings"], "stack": "amorphous Al₂O₃ on ZnO(11-20)", "model": "The clean cell has 253 atoms and is 11.2 × 10.4 Å in the plane. It repeats 13 Å of ZnO and 12 Å of amorphous Al₂O₃, with no vacuum. The periodic stack has 13 Å of ZnO(11-20), at its own lattice, and 12 Å of amorphous Al₂O₃, with two abrupt interfaces and no hydrogen. The glass was melted and quenched between the crystal's faces, with springs to keep the crystal whole, on the learned potential NEP89, and then annealed on the learned potential PET-MAD, while a restraint kept the layers from polarising along the normal. This one was chosen from 8 that r²SCAN relaxed, by their energies, gaps, built-in fields and odd coordinations. r²SCAN aged it by keeping whichever of 210 local disturbances lowered it without ordering the glass further, and relaxed its atoms and its period. One that lowered it by 0.3 eV, at rough settings, wasn't kept. It is one model of many possible local structures. The disorder of so small a cell leaves a built-in field of about 0.7 V/nm in the film, in HSE06, which shifts its levels with depth.", "method": "XPS binding energies by ΔSCF in VASP 6.6.1, with plane waves to 420 eV and PAW potentials, in the screened hybrid HSE06, the meta-GGA r²SCAN and the GGA PBEsol, each self-consistent. A binding energy is the total energy with one core electron taken from one atom, less the ground state's, with the atoms held. The valence electrons relax about the hole. The hole is spherical and has no spin, and the other core electrons are frozen, so there are no multiplets, spin–orbit splittings, satellites or widths. The structures were relaxed beforehand in our DFT code's HSE06. The runs have the one k-point (¼, ¼, ¼). The electron leaves the cell, and the hole's periodic images are removed by this study's own solution of Komsa and Pasquarello's model, with the layers' calculated optical permittivities. That leaves a lone hole at its nearest interface, with the thick layer on each side going on for ever, and with any layer of under 8.5 Å between them as it is. No layer has free carriers. The PAW files are Al_GW, O and Zn. VASP's warning from BRMIX comes once, as a charged cell's run starts from neutral atoms' densities, and is harmless there. Where mixing didn't settle, a run went on by direct minimisation, and any error from FEXCP is that first try's.", "known_errors": "Against measurements, this study's HSE06 values (r²SCAN's at metals) were off on average by 0.32 eV (28.4%) in 55 shifts of atoms at interfaces or defects (with the right sign in 50 of the 51 of 0.3 eV or more), 0.33 eV (12.1%) in 16 shifts between layers (with the right sign in 16 of the 16 of 0.3 eV or more) and 0.42 eV (42% of a typical shift of 1 eV) in 38 lines counted from another element's or from a metal's Fermi level. Our marks are 25% with nine right signs in ten for each of the first two groups, and 0.5 eV for the third. By those, the first misses. Without GeO₂'s values, whose miss led us to change Ge's PAW file, the first group was 0.29 eV (26.6%) off, and the first misses. 49 more measured values have no calculated one. A measured peak's assignment to a bonding is itself often inferred, and some were measured on another shell, as Ga's and Ge's 3d. As a test of the frozen core, HSE06's shifts between gas molecules were set against all-electron ΔSCF in PySCF: Zn 2p was, on average over 2 shifts, 0.07 eV (5%) too small. In r²SCAN, a cell of twice the area moved six shifts in three clean stacks by up to 0.04 eV (4% of a shift of 1 eV), and a 4 × 4 mesh of k-points by up to 0.01. A shift between two layers includes this model's interface dipole. Its error can only be judged from the band offsets, which have the functional's own error too. In our DFT code's HSE06 its barrier for holes from ZnO into amorphous Al₂O₃, as a mean over its interfaces, is 0.93 eV (85%) under the median of 2 laboratories' measurements.", "conventions": "A shift is positive where the binding energy is higher, and counts from a layer's mean line in the clean stack: Zn 2p from that of the ZnO. A mean line is that of the layer's regular inner atoms, with their mean initial state and the mean screening of up to three of them. A shift's initial-state part is that of the core's Kohn–Sham level in the ground state, and its final-state part is the rest, which comes from how the hole is screened. Each binding energy is calculated as a difference from the same line in a gas, and put on an absolute scale by the measured Zn 2p₃/₂ at 1029.1 eV in Zn (as given in J. Chem. Phys., 68, 696, 1978). A shift uses no measured value. The valence edge of ZnO is its bulk's, at the layer's middle in the clean stack, in each functional's own bands, and a crystal's includes spin–orbit coupling. Its distance from this cell's last filled level is our DFT code's, with r²SCAN's for PBEsol. A measurement from the Fermi level is higher by that level's height over the edge. An IAO charge is an atom's charge in our DFT code's intrinsic atomic orbitals, in HSE06, without the hole. Atoms keep their numbers in the clean stack. A depth counts from the plane that divides two layers, which an interface's own atoms can lie on either side of. Interface 1 is ZnO(11-20) under amorphous Al₂O₃. Interface 2 is ZnO(11-20) over amorphous Al₂O₃.", "mean_lines": [{"line": "Zn 2p", "layer": "ZnO", "inner_atoms": 32, "of_which_a_hole_counts_in_the_mean": 1, "shift_eV": "the zero", "Zn 2p₃/₂ binding energy from the valence edge of ZnO, eV": {"HSE06": 1019.08, "r²SCAN": 1019.84, "PBEsol": 1019.96}, "standard_deviation_of_their_initial_state_shifts_in_PBEsol_eV": 0.03, "slope_of_the_layer's_initial_state_shifts_along_z_in_PBEsol_eV_per_nm": 0.06, "part of the line that is screening by the other layers, in the continuum model, eV": 0.03}], "atoms_with_a_hole": [{"atom": "Zn64", "place": "0.5 Å into the ZnO from interface 1", "bonds_angstrom": {"O240": 1.982, "O227": 1.99, "O102": 2.024, "O229": 2.067}, "iao_charge": 1.51, "Zn 2p shift, eV": {"HSE06": 0.37, "r²SCAN": 0.39, "PBEsol": 0.34}, "parts_of_PBEsol's_shift_eV": {"initial_state": 0.11, "final_state": 0.23}}, {"atom": "Zn27", "place": "5.6 Å into the ZnO from interface 2", "bonds_angstrom": {"O80": 1.973, "O89": 1.974, "O76": 1.979, "O78": 1.982}, "iao_charge": 1.45, "Zn 2p shift, eV": {"HSE06": 0.0, "r²SCAN": 0.0, "PBEsol": 0.01}, "parts_of_PBEsol's_shift_eV": {"initial_state": 0.01, "final_state": 0.0}}], "agreement_of_the_functionals_on_those_shifts": {"margin": 0.1, "all methods": {"on_each_atom's_sign": {"agree": 1, "disagree": 0, "too_close_to_tell": 1}, "on_each_pair's_order": {"agree": 1, "disagree": 0}}, "r²SCAN against HSE06": {"on_each_atom's_sign": {"agree": 1, "disagree": 0, "too_close_to_tell": 1}, "on_each_pair's_order": {"agree": 1, "disagree": 0}, "mean_difference": 0.01, "mean_absolute_difference_as_percent_of_the_mean_size": 5.4, "mean_absolute_difference_in_changes_between_atoms_as_percent_of_their_mean_size": 5.4}, "PBEsol against HSE06": {"on_each_atom's_sign": {"agree": 1, "disagree": 0, "too_close_to_tell": 1}, "on_each_pair's_order": {"agree": 1, "disagree": 0}, "mean_difference": -0.01, "mean_absolute_difference_as_percent_of_the_mean_size": 10.8, "mean_absolute_difference_in_changes_between_atoms_as_percent_of_their_mean_size": 10.8}}, "PBEsol's initial-state shifts of all the Zn atoms, with no hole": [{"layer": "ZnO", "bonded_to": "four O", "atoms": 64, "mean_eV": 0.07, "range_eV": [-0.27, 0.59]}], "median minutes for one hole on 32 CPUs, with each functional starting from the last one's orbitals": {"PBEsol": 5.6, "r²SCAN": 4.8, "HSE06": 41.6}, "run_times": ["single points of the ground state in VASP, in PBEsol, then r²SCAN, then HSE06 (253 atoms): 2,833 s on 32 vCPUs (AMD EPYC).", "single points with a core hole in VASP, in PBEsol, then r²SCAN, then HSE06, 2 runs (253 atoms): 3,032 to 3,206 s each on 32 vCPUs (AMD EPYC, Intel Xeon)."]}